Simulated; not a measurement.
{"formula": "Rb3ClF2", "space_group": "Immm", "property": "spin–orbit splittings at the band edges", "method": {"name": "r²SCAN with spin–orbit coupling", "program": "dft", "known_error": "In our tests on 11 semiconductors with no atom heavier than tellurium, r²SCAN's split-off energies were typically 5% under the measured ones (in Carrier and Wei, arXiv:cond-mat/0403409), while its gaps are usually too narrow, and its spin splittings have had only one test against measurement (Sakano et al., arXiv:1205.3005)."}, "notes": ["The bands, and so the gap, were made self-consistent with spin–orbit coupling, with no atom moved.", "The crystal has an inversion, which with time reversal keeps every level twofold, so no band's spins are split.", "The remaining notes are on the crystal's structure and ground state.", "The gap of a halide in r²SCAN+rVV10 is typically 25 to 35% too narrow, by our tests."], "structure": {"cell": {"a": 4.188, "b": 5.468, "c": 14.194}, "sites": [["Rb", "2a", 0, 0, 0], ["Rb", "4j", 0.5, 0, 0.3099], ["Cl", "2c", 0.5, 0.5, 0], ["F", "4i", 0, 0, 0.1883]], "relaxed_in": "r²SCAN+rVV10", "starting_structure": "a calculated one from the Alexandria database"}, "values": {"r²SCAN_gap_without_the_coupling_eV": 5.64, "r²SCAN_gap_with_the_coupling_eV": 5.63, "valence_top_at": "Γ", "conduction_bottom_at": "Γ", "valence_spin_splitting_meV": 0, "valence_spin_splitting_coefficient_α_eV_Å": 0, "conduction_spin_splitting_meV": 0, "conduction_spin_splitting_coefficient_α_eV_Å": 0}, "ground_state": {"method": "r²SCAN+rVV10", "program": "dft", "energy_above_hull_meV_per_atom": 37, "magnetic_order": "none"}, "notes_on_the_results": {"notes": ["Without the coupling, neither edge is a threefold level that lies clear of the other bands, so no split-off energy is given."]}, "run_times": {"this_property": ["r²SCAN single point, 2 runs (6 atoms): 8 s (72 k-points) and 9 s (240 k-points) on 4 vCPUs (Intel Xeon).", "r²SCAN single point with band energies, 2 runs (6 atoms, 72 k-points): 6 s (bands at 78 k-points) and 7 s (bands at 4 k-points) on 4 vCPUs.", "r²SCAN+SOC single point with band energies (6 atoms, 72 k-points, with a search for the band edges over many further k-points): 8 s on 16 vCPUs (Intel Xeon).", "Together these used 4.1 vCPU-minutes."]}}